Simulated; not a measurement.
{"formula": "Y2Si2O7", "space_group": "P2_1/c", "property": "vacancy", "of": {"defect": "Y vacancy", "charge": 0}, "method": {"name": "r²SCAN supercell, relaxed in a fixed cell", "program": "dft", "known_error": "In 25 pure metals the vacancy's energy was 0.3 eV from the measured one on average and up to 1.1 eV off, and five vacancies other than O's in compounds with a gap were 0.2 to 1.1 eV too low; no alloy or metallic compound was checked, and of magnetic compounds only two oxides, whose O vacancies were 0.3 and 0.9 eV too high."}, "notes": ["It is in a supercell of 88 atoms that repeats every 10.4 Å.", "In the compound the chemical potential of Y is at most its element's, and wherever it is lower, the vacancy costs less by as much.", "Only the neutral defect was calculated, though in a crystal with a gap a charged one may cost less.", "The remaining notes are on the crystal's structure and ground state.", "The gap in r²SCAN is typically 20 to 30% too narrow, by our tests."], "caution": "Some of these results are doubtful; see the notes after them.", "values": {"formation_energy_with_its_atom_put_in_its_element_eV": 15.8, "the_same_with_no_atom_moved_eV": 17.0, "element_as": "hcp Y (space group P6_3/mmc, ferromagnetic in r²SCAN, unlike the real metal; the moments lower that metal by about 40 meV per Y atom)", "change_of_net_moment_muB": 3.0}, "structure": {"cell": {"a": 4.701, "b": 10.852, "c": 5.595, "beta": 96.09}, "sites": [["Y", "4e", 0.388, 0.1507, 0.5927], ["Si", "4e", 0.1405, 0.6118, 0.3566], ["O", "2a", 0, 0, 0], ["O", "4e", 0.1178, 0.2019, 0.2512], ["O", "4e", 0.2946, 0.5513, 0.135], ["O", "4e", 0.3771, 0.6823, 0.5399]], "relaxed_in": "r²SCAN", "starting_structure": "a calculated one from the Materials Project"}, "ground_state": {"method": "r²SCAN", "program": "dft", "energy_above_hull_meV_per_atom": 0, "magnetic_order": "none"}, "notes_on_the_results": {"notes": ["Relaxing moves the nearest atoms: 6 O by 0.09 to 0.73 Å outwards. The distances that shorten by 0.4 Å or more, to under 3.6 Å, are 1 O–Y from 3.47 to 2.67 Å, 1 O–Y from 3.50 to 2.89 Å, 1 O–Y from 3.50 to 3.00 Å, 1 O–Y from 3.80 to 3.38 Å, 2 O–Si from 4.06 to 3.54 Å, 1 O–O from 3.59 to 3.01 Å and 2 more, which may include new bonds. One further O atom moves by 0.7 Å.", "The crystal's gap in r²SCAN is 5.62 eV, and the vacancy leaves 3.0 empty states in it, about 0.7 eV above the valence band. Its filled levels lie up to about 0.2 eV above the valence band.", "Many real oxides, nitrides and halides trap a hole on one or two anions beside a cation's vacancy, and a functional without exact exchange tends to spread it. So such a vacancy's empty levels may lie much deeper in the gap, and nothing here shows that it is a shallow acceptor.", "A learned potential (PET-OMat) gave DFT its first guess. It also pushed the atoms around this vacancy to look for other minima, and the lowest that it reached in that way led DFT to a higher form. From the undistorted crystal, DFT reached the same energy. Four further starting structures for DFT had a new bond between two of the vacancy's anions. Those gave no clearly lower form. Also relaxed: the same site from a pushed guess, 0.20 eV higher (its largest move is O's 1.26 Å and its shortest new contact is O–O at 1.49 Å); the same site from a starting structure with bonded anions, 0.68 eV higher (its largest move is O's 1.14 Å, its shortest new contact is O–O at 1.48 Å and its highest filled level lies about 0.4 eV above the valence band)."]}, "run_times": {"this_property": ["The learned potential PET-OMat, relaxations of a supercell with a vacancy (87 atoms, 1 defect position): 2.3 min on 16 vCPUs (AMD EPYC).", "r²SCAN relaxation in a fixed cell, 15 runs (6 k-points): from 38 s (87 atoms, 6 steps) to 2.6 min (87 atoms, spin-polarised, 13 steps) on 16 vCPUs, summing to 23 min.", "r²SCAN single point, 23 runs: from 12 s (22 atoms, 64 k-points) to 66 s (87 atoms, 16 k-points, spin-polarised) on 16 vCPUs (AMD EPYC), summing to 18 min.", "r²SCAN single point (22 atoms, 24 k-points): 11 s on 4 vCPUs (AMD EPYC).", "Together these used 12 vCPU-hours.", "Its runs, timed or not, include those on the perfect crystal, but not any shared ones behind its element's energy."]}}